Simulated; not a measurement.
{"formula": "TlPbFeF6", "space_group": "P3", "property": "refractive index and optical absorption", "method": {"name": "r²SCAN+U by independent particles, moved to HSE06's gap, without excitons, local fields, phonons or spin–orbit coupling", "program": "dft", "known_error": "We have no test on magnets, and in our tests on 54 other crystals with direct gaps over 1.2 eV, it missed the refractive index measured below the gap by 3% on average."}, "notes": ["In a magnet one shift for all transitions is crude, and those within an ion's own shell, which colour many such crystals, are missing. If p, d or f levels of Tl and Pb form a band edge, spin–orbit coupling mixes them, which can brighten a weak or forbidden transition, though not one that parity forbids.", "The onsets share the error of HSE06's gap. In our tests on 44 magnetic insulators of 3d metals, HSE06 missed the measured gap, mostly an edge of absorption, by 0.7 eV on average, and was usually too wide.", "The remaining notes are on the crystal's structure and ground state.", "In our tests on five chlorides and bromides, the gap in r²SCAN with a U was up to 1.5 eV too narrow. We have tested no fluoride, whose gap may be several eV too narrow.", "r²SCAN+U can choose the wrong magnetic order, or give one to a crystal that really has none."], "caution": "Some of these results are doubtful; see the notes after them.", "structure": {"cell": {"a": 5.814, "c": 4.858}, "sites": [["Tl", "1a", 0, 0, 0], ["Pb", "1b", "1/3", "2/3", 0.4955], ["Fe", "1c", "2/3", "1/3", 0.6406], ["F", "3d", 0.3533, 0.2326, 0.4211], ["F", "3d", 0.4686, 0.0013, 0.8486]], "relaxed_in": "r²SCAN+U (U = 2.5 eV on Fe)", "starting_structure": "a calculated one from the Alexandria database"}, "values": {"refractive_index_at_long_wavelengths": 1.77, "electronic_permittivity": 3.14, "refractive_index_at_589_nm": 1.81, "refractive_index_at_589_nm_by_polarisation": {"across c": 1.82, "along c": 1.78}, "birefringence_at_long_wavelengths": 0.039, "birefringence_at_589_nm": 0.042, "abbe_number": 29, "onset_of_direct_absorption_at_1_per_μm_eV": 3.87, "onset_above_band_gap_eV": 0.09, "onset_of_direct_absorption_at_10_per_μm_eV": 4.86, "direct_absorption_at_589_nm_per_μm": 0, "efficiency_of_an_ideal_solar_cell_0.5_μm_thick_by_direct_absorption_percent": 0.1}, "ground_state": {"method": "r²SCAN+U", "program": "dft", "energy_above_hull_meV_per_atom": 31, "magnetic_order": "antiferromagnetic"}, "notes_on_the_results": {"notes": ["Every transition is moved up by 0.86 eV, which makes the least direct gap 3.84 eV, as in HSE06. The band gap in HSE06 is 3.78 eV, and without phonons nothing is absorbed between the two.", "The transition across r²SCAN+U's least direct gap is weak: its Kane energy 2|p|²/m is 0.03 eV, as a mean over polarisations (0.02 across c and 0.06 along c). That is summed over the 2 transitions within about 0.03 eV of the lowest. The first transition at that point whose mean Kane energy is 1 eV or more lies 2.40 eV higher.", "The polarisations' onsets lie close together: their spread, from where one reaches 1 per μm to where all do, is 0.03 eV.", "Up to 11 eV, the mean ε₂, smoothed by 0.1 eV, has 5 peaks, of which the lowest in energy and the most prominent are 0.31 at 4.0 eV, 1.4 at 5.0 eV, 2.6 at 6.4 eV and 5.6 at 8.6 eV.", "The order of its spins splits polarisations that the given structure makes alike, so the spread of the onsets is unsure, and the birefringence may owe something to that order."]}, "run_times": {"this_property": ["HSE06 single point with band energies (18 atoms, 36 k-points, bands at 8 k-points, spin-polarised): 2.9 min on 16 vCPUs (Intel Xeon).", "r²SCAN+U single point with independent-particle optics (18 atoms, 192 k-points, 154 bands, k·p interpolation between the k-points, spin-polarised): 3.0 min on 16 vCPUs (Intel Xeon).", "r²SCAN+U single point with independent-particle optics (18 atoms, 192 k-points, 1 k-point for the optics, 40 empty bands, spin-polarised): 3.2 min on 16 vCPUs (Intel Xeon).", "Together these used 2.4 vCPU-hours."]}}